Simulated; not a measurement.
{"material": "Rh on BeTe(001)", "family": "semiconductors under one contact", "design": {"semiconductor": "BeTe", "face": "(001)", "contact": "Rh"}, "name": "Rh on BeTe(001)", "semiconductor": "BeTe", "semiconductor_face": "(001)", "contact": "Rh", "contact_structure": "fcc", "contact_space_group": "Fm-3m", "spin": "none, so any magnetic order is left out", "terminating_element": null, "segregated_element": null, "method": "Periodic cells of alternating semiconductor and contact, each with two interfaces and its own orientation of the contact, which takes the strain. The learned potential PET-MAD chose each cell's endings and arrangement. Our DFT code then relaxed all but the semiconductor's middle in r²SCAN (PAW, 480 eV). A barrier joins r²SCAN's Fermi level to the bulk's HSE06 band edges through the electrostatic potential in that middle, with spin–orbit coupling in the valence edge. It and the interface energy are means of the cell's two interfaces. The interface energy is against the bulk semiconductor and the strained contact, whose strain energy is the learned potential's, at the chemical potentials given, which are in the middle of any range that is left free, and against the pure element for any added atoms. That with no reservoir has each cell at the potentials that favour it least, of those that the two crystals allow. A relaxation has settled once its forces are under 0.12 eV/Å and the next step promises under 0.03 eV, or once they are under 0.35 eV/Å and two steps have gained under 0.03 eV.", "check_against_measurements": {"summary": "The calculated electron barriers were compared with 84 published values, for cleanly laid metals and a few silicides on 16 semiconductors, and their difference between two semiconductors under one contact was 0.42 eV off (root mean square), or 0.38 eV without two partly finished cases. Diamond, SiC, GaN and ZnO were then set aside, as their barriers had been 0.6 to 1.2 eV off in separate checks of changing the contact, and on the other eleven it was 0.30 eV off, against 0.58 eV for predicting none, with barriers that were 0.16 eV too low on average, and nearly 0.4 eV on ZnS, ZnTe and CdTe. The difference between two contacts on one III–V crystal was worse than predicting none, and so was that between two nitrides or other such compounds on Si or Ge. On Ge, counting a later comparison, six of the seven contacts that were calculated under 0.35 eV measure 0.49 to 0.60. The ordered alloys, InAs, GaSb, AlSb, AlP, BP, BAs, BeTe, CdSe, the polar faces of CdS, compound contacts on any of these but Si and Ge, hole barriers, interface energies and the effect of changing the face are unchecked.", "properties": {"electron barrier": {"bar": "missed, with an error in a change of 0.42 eV, against a bar of 0.40 and 1.50 for predicting no change, once two partly finished cases are counted", "least_change_taken_as_resolved": "0.45 eV"}}, "failed": {"a barrier's change between two contacts on one III–V crystal": "an error in a change of 0.22 eV, against a bar of 0.40 and 0.17 for predicting no change", "a barrier's change between two nitrides or other such compounds on Si or Ge": "an error in a change of 0.36 eV, against a bar of 0.40 and 0.26 for predicting no change"}}, "notes": ["every interface is clean and at 0 K; the search lets the outer 3 to 4 Å of each crystal mix, which for a reactive metal can take up most or all of the contact, as that may be only 11 Å thick", "the search is short and can miss the lowest arrangement, and the barriers have no image lowering or band bending", "the k-mesh is shifted to leave out the zone's centre, so states at a band's very edge aren't sampled; a negative barrier means that the Fermi level lies in the band, and its size is rough", "VASP supplied the band edges' small steps from the k-mesh to the true extrema, and the spin–orbit shift"], "caution": "Some of these results are doubtful; see the notes after them.", "electron_barrier_eV": 2.04, "hole_barrier_eV": 0.36, "hse06_band_gap_eV": 2.41, "interface_energy_J_per_m2": 0.35, "interface_energy_with_no_reservoir_J_per_m2": 0.52, "values_are": "means over the cells", "cells_without_a_result": 0, "barrier_standard_error_eV": 0.14, "barrier_standard_error_is": "from the 0.14 eV by which such a contact's cells usually scatter", "chemical_potentials_against_the_elements_eV": {"Be": -0.47, "Te": -0.47, "Rh": 0.0}, "cells": [{"contact_face": "(100)", "contact_strains_percent": [-0.7, -0.7], "area_angstrom2": 64.1, "formula": "Be39Rh65Te36", "electron_barrier_eV": 2.04, "hole_barrier_eV": 0.36, "interface_energy_J_per_m2": 0.35, "rough_electron_barriers_at_the_semiconductors_upper_and_lower_faces_from_the_field_in_its_middle_eV": [2.18, 1.91], "k_mesh": [4, 4, 1], "largest_force_eV_per_angstrom": 0.084, "relaxation_settled": true, "thickest_mixed_layer_angstrom": 3.5, "contact_atoms": 65, "contact_atoms_over_3.6_angstrom_from_the_semiconductors": 21, "structure_from_the_learned_potential": {"lattice_angstrom": [[8.005, 0.0, 0.0], [0.0, 8.005, 0.0], [2.876, 0.981, 39.172]], "species": ["Rh", "Rh", "Rh", "Rh", "Rh", "Rh", "Rh", "Rh", "Rh", "Be", "Be", "Be", "Be", "Be", "Rh", "Be", "Rh", "Rh", "Rh", "Be", "Rh", "Rh", "Rh", "Rh", "Rh", "Rh", "Te", "Te", "Te", "Te", "Be", "Te", "Te", "Te", "Te", "Be", "Be", "Be", "Be", "Te", "Te", "Te", "Te", "Be", "Be", "Be", "Be", "Te", "Te", "Te", "Te", "Be", "Be", "Be", "Be", "Te", "Te", "Te", "Te", "Be", "Be", "Be", "Be", "Te", "Te", "Te", "Te", "Be", "Be", "Be", "Be", "Te", "Te", "Te", "Te", "Be", "Be", "Be", "Be", "Te", "Te", "Te", "Te", "Be", "Be", "Rh", "Te", "Te", "Te", "Te", "Rh", "Rh", "Rh", "Rh", "Be", "Be", "Rh", "Rh", "Rh", "Rh", "Rh", "Be", "Be", "Be", "Rh", "Rh", "Rh", "Rh", "Rh", "Rh", "Rh", "Rh", "Rh", "Rh", "Rh", "Rh", "Rh", "Rh", "Rh", "Rh", "Rh", "Rh", "Rh", "Rh", "Rh", "Rh", "Rh", "Rh", "Rh", "Rh", "Rh", "Rh", "Rh", "Rh", "Rh", "Rh", "Rh", "Rh", "Rh", "Rh"], "cartesian_positions_angstrom": [[4.531, 4.338, -16.171], [7.129, 6.988, -16.129], [4.562, 1.723, -16.088], [1.737, 7.003, -16.063], [7.164, 4.339, -16.064], [1.911, 4.385, -16.002], [1.876, 1.627, -15.868], [7.226, 1.687, -15.834], [4.338, 7.028, -15.778], [5.903, 0.247, -14.674], [5.882, 5.752, -14.638], [0.43, 5.572, -14.58], [3.04, 3.029, -14.511], [5.669, 3.257, -14.453], [0.517, 3.248, -14.08], [2.528, 7.066, -13.858], [3.814, 0.97, -13.783], [3.777, 5.046, -13.812], [0.199, 7.739, -13.849], [1.642, 1.356, -13.523], [6.502, 1.758, -12.994], [6.461, 4.65, -12.762], [5.474, 7.133, -12.718], [1.282, 5.396, -12.5], [2.626, 2.945, -12.158], [2.251, 8.072, -11.598], [0.112, 3.12, -11.475], [7.683, 7.043, -11.434], [4.586, 1.455, -11.286], [3.671, 5.702, -11.363], [2.109, 2.151, -9.901], [1.984, 8.046, -8.687], [6.026, 4.559, -8.465], [2.042, 4.128, -8.487], [5.95, -0.577, -8.428], [3.941, -0.074, -7.112], [7.992, -0.059, -7.143], [8.058, 4.087, -7.081], [4.003, 4.07, -7.08], [3.958, 6.011, -5.598], [4.037, 1.99, -5.736], [0.047, 6.03, -5.608], [-0.033, 1.998, -5.745], [6.004, 2.001, -4.245], [6.004, 6.004, -4.245], [2.001, 2.001, -4.245], [2.001, 6.004, -4.245], [6.004, 4.002, -2.83], [6.004, 8.005, -2.83], [2.001, 4.002, -2.83], [2.001, 8.005, -2.83], [0.0, 0.0, -1.415], [0.0, 4.002, -1.415], [4.002, 0.0, -1.415], [4.002, 4.002, -1.415], [0.0, 2.001, 0.0], [0.0, 6.004, 0.0], [4.002, 2.001, 0.0], [4.002, 6.004, 0.0], [2.001, 6.004, 1.415], [2.001, 2.001, 1.415], [6.004, 6.004, 1.415], [6.004, 2.001, 1.415], [2.001, 8.005, 2.83], [2.001, 4.002, 2.83], [6.004, 8.005, 2.83], [6.004, 4.002, 2.83], [4.002, 4.002, 4.245], [4.002, 0.0, 4.245], [8.005, 4.002, 4.245], [8.005, 0.0, 4.245], [3.995, 5.991, 5.665], [3.995, 2.011, 5.665], [0.006, 5.996, 5.656], [0.005, 2.007, 5.656], [6.011, 2.097, 7.086], [6.012, 5.907, 7.084], [1.988, 2.078, 7.112], [1.988, 5.924, 7.114], [5.998, 8.002, 8.351], [1.911, 8.002, 8.486], [2.11, 3.999, 8.559], [5.972, 4.001, 8.584], [3.977, -0.001, 9.66], [0.063, 4.003, 9.749], [5.867, 7.996, 11.024], [7.966, 6.278, 11.108], [7.963, 1.718, 11.105], [4.093, 5.896, 11.223], [4.088, 2.106, 11.219], [2.157, -0.005, 11.258], [0.012, 3.998, 12.334], [6.012, 2.063, 12.983], [6.01, 5.94, 12.999], [1.977, 2.928, 13.01], [1.977, 5.059, 13.014], [3.951, 3.994, 13.216], [0.604, 1.314, 13.57], [0.602, 6.667, 13.577], [3.438, 1.285, 13.582], [3.435, 6.7, 13.589], [6.09, 0.005, 13.669], [6.232, 3.997, 14.096], [0.627, 3.997, 14.424], [2.086, 5.342, 15.468], [2.035, 7.996, 15.472], [2.086, 2.645, 15.459], [4.733, 2.64, 15.466], [4.73, 5.344, 15.472], [7.328, 5.398, 15.518], [7.329, 2.587, 15.508], [4.727, 7.992, 15.561], [7.376, 7.994, 15.606], [3.391, 1.318, 17.431], [3.391, 6.672, 17.441], [3.384, 3.991, 17.364], [0.747, 1.333, 17.429], [0.746, 6.656, 17.44], [0.716, 3.99, 17.343], [6.028, 1.329, 17.436], [6.029, 6.662, 17.451], [6.039, 3.99, 17.37], [2.054, 8.005, 19.335], [2.058, 5.32, 19.297], [2.058, 2.663, 19.303], [7.403, 8.005, 19.303], [7.384, 5.304, 19.324], [7.384, 2.661, 19.34], [4.725, 8.012, 19.349], [4.72, 5.314, 19.339], [4.713, 2.67, 19.345], [0.699, 6.669, 21.218], [0.767, 3.96, 21.213], [0.694, 1.323, 21.258], [6.04, 6.706, 21.234], [6.046, 3.979, 21.228], [6.035, 1.325, 21.278], [3.385, 6.647, 21.197], [3.417, 3.977, 21.283], [3.372, 1.37, 21.248]]}, "structure_relaxed_in_r2scan": {"lattice_angstrom": [[8.005, 0.0, 0.0], [0.0, 8.005, 0.0], [2.883, 0.968, 39.208]], "species": ["Rh", "Rh", "Rh", "Rh", "Rh", "Rh", "Rh", "Rh", "Rh", "Be", "Be", "Be", "Be", "Be", "Rh", "Be", "Rh", "Rh", "Rh", "Be", "Rh", "Rh", "Rh", "Rh", "Rh", "Rh", "Te", "Te", "Te", "Te", "Be", "Te", "Te", "Te", "Te", "Be", "Be", "Be", "Be", "Te", "Te", "Te", "Te", "Be", "Be", "Be", "Be", "Te", "Te", "Te", "Te", "Be", "Be", "Be", "Be", "Te", "Te", "Te", "Te", "Be", "Be", "Be", "Be", "Te", "Te", "Te", "Te", "Be", "Be", "Be", "Be", "Te", "Te", "Te", "Te", "Be", "Be", "Be", "Be", "Te", "Te", "Te", "Te", "Be", "Be", "Rh", "Te", "Te", "Te", "Te", "Rh", "Rh", "Rh", "Rh", "Be", "Be", "Rh", "Rh", "Rh", "Rh", "Rh", "Be", "Be", "Be", "Rh", "Rh", "Rh", "Rh", "Rh", "Rh", "Rh", "Rh", "Rh", "Rh", "Rh", "Rh", "Rh", "Rh", "Rh", "Rh", "Rh", "Rh", "Rh", "Rh", "Rh", "Rh", "Rh", "Rh", "Rh", "Rh", "Rh", "Rh", "Rh", "Rh", "Rh", "Rh", "Rh", "Rh", "Rh", "Rh"], "cartesian_positions_angstrom": [[4.534, 4.34, -16.132], [7.126, 7.001, -16.11], [4.563, 1.724, -16.078], [1.772, 7.018, -16.022], [7.172, 4.374, -16.067], [1.908, 4.396, -15.986], [1.883, 1.642, -15.872], [7.204, 1.686, -15.875], [4.353, 7.026, -15.766], [5.904, 0.25, -14.655], [5.866, 5.769, -14.637], [0.422, 5.599, -14.576], [3.045, 3.023, -14.517], [5.706, 3.258, -14.482], [0.528, 3.223, -14.102], [2.518, 7.044, -13.831], [3.783, 0.951, -13.801], [3.774, 5.029, -13.772], [0.178, 7.766, -13.813], [1.637, 1.33, -13.514], [6.46, 1.788, -12.994], [6.531, 4.692, -12.801], [5.418, 7.144, -12.668], [1.296, 5.352, -12.51], [2.622, 2.918, -12.162], [2.299, 8.037, -11.552], [0.11, 3.078, -11.471], [7.657, 6.952, -11.44], [4.582, 1.455, -11.256], [3.649, 5.696, -11.309], [2.124, 2.133, -9.873], [1.998, 8.045, -8.669], [6.022, 4.576, -8.461], [2.044, 4.126, -8.506], [5.947, -0.571, -8.405], [3.943, -0.066, -7.091], [8.002, -0.054, -7.127], [8.054, 4.082, -7.086], [3.995, 4.071, -7.07], [3.953, 6.008, -5.602], [4.035, 1.996, -5.724], [0.053, 6.022, -5.619], [-0.031, 2.004, -5.742], [6.004, 2.001, -4.245], [6.004, 6.004, -4.245], [2.001, 2.001, -4.245], [2.001, 6.004, -4.245], [6.004, 4.002, -2.83], [6.004, 8.005, -2.83], [2.001, 4.002, -2.83], [2.001, 8.005, -2.83], [0.0, 0.0, -1.415], [0.0, 4.002, -1.415], [4.002, 0.0, -1.415], [4.002, 4.002, -1.415], [0.0, 2.001, 0.0], [0.0, 6.004, 0.0], [4.002, 2.001, 0.0], [4.002, 6.004, 0.0], [2.001, 6.004, 1.415], [2.001, 2.001, 1.415], [6.004, 6.004, 1.415], [6.004, 2.001, 1.415], [2.001, 8.005, 2.83], [2.001, 4.002, 2.83], [6.004, 8.005, 2.83], [6.004, 4.002, 2.83], [4.002, 4.002, 4.245], [4.002, 0.0, 4.245], [8.005, 4.002, 4.245], [8.005, 0.0, 4.245], [3.991, 5.99, 5.663], [3.99, 2.014, 5.663], [0.01, 5.991, 5.653], [0.009, 2.013, 5.654], [6.01, 2.1, 7.054], [6.011, 5.901, 7.054], [1.991, 2.077, 7.104], [1.991, 5.924, 7.103], [6.035, 8.002, 8.293], [1.904, 8.001, 8.47], [2.089, 4.001, 8.56], [5.954, 4.0, 8.564], [3.984, -0.006, 9.56], [0.034, 4.0, 9.723], [5.863, 8.003, 10.933], [7.932, 6.273, 11.1], [7.936, 1.719, 11.093], [4.088, 5.94, 11.23], [4.087, 2.057, 11.229], [2.09, -0.006, 11.239], [0.026, 3.994, 12.315], [6.001, 2.029, 12.994], [6.0, 5.976, 12.999], [1.975, 2.92, 13.011], [1.982, 5.068, 12.999], [3.898, 3.992, 13.271], [0.607, 1.321, 13.57], [0.616, 6.656, 13.577], [3.432, 1.296, 13.592], [3.431, 6.696, 13.596], [6.15, 0.002, 13.68], [6.265, 4.001, 14.06], [0.635, 4.005, 14.4], [2.084, 5.334, 15.478], [2.039, 7.998, 15.458], [2.081, 2.662, 15.471], [4.749, 2.665, 15.473], [4.752, 5.328, 15.471], [7.345, 5.374, 15.532], [7.345, 2.613, 15.517], [4.751, 7.997, 15.542], [7.389, 7.996, 15.588], [3.39, 1.32, 17.427], [3.391, 6.68, 17.433], [3.381, 3.999, 17.395], [0.752, 1.319, 17.441], [0.749, 6.671, 17.452], [0.739, 3.991, 17.373], [6.039, 1.32, 17.445], [6.032, 6.677, 17.456], [6.043, 3.994, 17.389], [2.06, 8.003, 19.36], [2.066, 5.316, 19.336], [2.072, 2.67, 19.338], [7.392, 8.004, 19.342], [7.393, 5.317, 19.342], [7.399, 2.661, 19.351], [4.72, 8.014, 19.378], [4.729, 5.316, 19.365], [4.735, 2.671, 19.362], [0.702, 6.669, 21.25], [0.768, 3.968, 21.26], [0.72, 1.334, 21.274], [6.039, 6.699, 21.271], [6.07, 3.993, 21.255], [6.048, 1.321, 21.301], [3.392, 6.653, 21.244], [3.43, 3.971, 21.302], [3.391, 1.355, 21.291]]}}], "notes_on_the_results": {"notes": ["in its cell the two crystals have mixed, so the interface isn't abrupt: the barrier there is that of the mixed layer found, and not of the contact's own crystal and face, and the interface energy includes the heat of that reaction, as far as this thin cell and short search let it go", "the search could add or remove atoms at the chemical potentials given, as if from a reservoir, and the interface energy includes what that gained; had the two crystals been their only source, with pure elements left over, the same cells would give 0.52 J/m², or less if those elements reacted in turn"]}, "run_times": ["structure search with the learned potential PET-MAD, 6 runs (133 to 209 atoms): 550 to 992 s each on 16 vCPUs (AMD EPYC, Intel Xeon).", "r²SCAN relaxation in our DFT code (140 atoms): 161 s on 16 vCPUs (AMD EPYC).", "r²SCAN single point in our DFT code (140 atoms): 1,214 s on 16 vCPUs (AMD EPYC)."]}